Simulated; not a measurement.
{"material": "perovskite SrTiO₃ with 1 Mg for Sr in 8 formula units, stress-free", "wanted": "its permittivity, soft modes and gap, as a capacitor's dielectric", "series": ["perovskite SrTiO₃ with 1 M for Sr in 8 formula units, stress-free: M changes", "perovskite SrTiO₃ with n times 1 Mg for Sr, in the lowest arrangement found, stress-free: the share changes", "perovskite SrTiO₃ with n times 1 Mg for Sr, with its cations in a quasi-random order, stress-free: the share changes", "perovskite ATiO₃ with 1 Mg for A in 8 formula units, stress-free: A changes", "perovskite SrMO₃ with 1 Mg for Sr in 8 formula units, stress-free: M changes"], "method": "Plane-wave PAW DFT in VASP 6.6.1 (a patched build, r10), at 0 K and without spin, in a neutral periodic cell, Sr₇MgTi₈O₂₄. It has a cutoff of 600 eV, mostly the GW potentials, a correction for Pulay stress, and 8 k-points, moved a quarter of a step off Γ. The learned potential PET-MAD searched for distortions from 34 shaken starts, and PBEsol relaxed its lowest 2 minima and went on from the lowest. Each functional relaxed the atoms and the lattice itself, and went on downhill wherever a vibration at Γ was unstable, alone or with a strain, whose stiffness was taken from the learned potential. So only distortions with this cell's period were tried. Force constants are by central differences: along all 117 directions in PBEsol, and along the soft and polar ones (16 in r²SCAN+rVV10 and 18 in the LDA) in the others, with PBEsol's between the rest. Optical permittivities and Born charges are by perturbation theory, which VASP doesn't have for meta-GGAs. So each permittivity that is labelled r²SCAN+rVV10 has that functional's structure and forces, but PBEsol's optical part and Born charges on that structure. For fields of 1 MV/cm, the atoms are relaxed at fixed strain under the field's forces on their zero-field Born charges, with the symmetry that the field leaves. Gaps are on a finer mesh through Γ. A hybrid's is for the r²SCAN+rVV10 structure, as PBEsol's gap there plus the hybrid's change from it on a coarse mesh. The dielectric-dependent hybrid is PBE0 with its share of exact exchange set to 1 over PBEsol's mean optical permittivity there.", "definitions": "Permittivities are relative and at fixed strain, for one domain with classical ions at 0 K, and have no part from moving walls, hopping defects or carriers. a, b and c are the conventional axes of the ideal perovskite structure, as this cell deforms them. Where it shears them, values along a, b and c are along the three perpendicular directions that lie nearest to them. A mean is a third of the trace. A numerical range is for every force constant being 0.1 eV/Å² stiffer or softer, and a permittivity is given as over a value where a direction that carries a dipole is too flat to resolve. The permittivity between two fields is the change in electric displacement over the change in field, each applied to the relaxed cell. An axis's soft mode is the lowest transverse vibration that gives at least a tenth of the ions' permittivity along it, or else the one that gives most. Where several give about a tenth, a slight change in the forces can change which that is. A negative frequency is an imaginary one. A polar distortion is one that allows a polarisation which the ions on their ideal sites wouldn't, and may be only a dopant's off-centring. Shifts are from the nearest ideal sites, less the anions' mean shift. Their polarisation has no part from the electrons, and includes that of the atoms that move around a dopant or vacancy, which isn't ferroelectricity. Space groups hold within 0.012 Å, and coordinations are Hoppe's effective ones. A cell's framework is the bonds of the cations on Ti's sites, up to 1.3 times each one's mean length. The cell counts as its phase while it keeps most of the ideal framework's bonds, gains few others, and keeps roughly its shape, so it may be tilted, distorted, or rebuilt around a dopant.", "known_errors": ["Against measurements, where the first method is judged by marks that were set beforehand. In these checks alone, a cell with any polar distortion counts as having a 1/ε of 0, since none of the measured crystals is ferroelectric.", "1/ε of titanates and KTaO₃ at room temperature, in r²SCAN+rVV10, PBEsol and the LDA: 5 values are off by a mean 46%, 61% and 32%, or with signs −43%, −61% and −12% (mark 20%). That misses. Scored again afterwards, with each polar cell's own permittivity: 5 values are off by a mean 36%, 42% and 32%, or with signs −33%, −41% and −12%.", "1/ε of rutile, titanates and BaZrO₃ under 50 K, in r²SCAN+rVV10, PBEsol and the LDA: 6 values are off by a mean 32%, 49% and 31%, or with signs −27%, −49% and −2.7% (mark 20%). That misses.", "1/ε between undoped oxides or their axes, in r²SCAN+rVV10, PBEsol and the LDA: 20 changes are off by 23%, 24% and 26% of their mean size (mark 50%); the sign is right in 20, 20 and 20 of 20 (mark 80%). That passes. Scored again afterwards, with each polar cell's own permittivity: 20 changes are off by 24%, 26% and 26% of their mean size; the sign is right in 20, 19 and 20 of 20.", "1/ε with doping or alloying, in rutile, perovskites and MgO, where Al in rutile has only a sign, in r²SCAN+rVV10, PBEsol and the LDA: 7 changes are off by 132%, 122% and 136% of their mean size (mark 50%); the sign is right in 8, 5 and 7 of 10 (mark 80%). That misses. Scored again afterwards, with each polar cell's own permittivity: 7 changes are off by 62%, 72% and 63% of their mean size; the sign is right in 8, 6 and 7 of 10.", "Whether a crystal, alloy or strained film is ferroelectric when cold, in r²SCAN+rVV10, PBEsol and the LDA: it's right in 17, 15 and 17 of 19 (mark 80%). That passes.", "SrTiO₃'s permittivity between ±1 MV/cm at room temperature, from a fit that is probably extrapolated, and which of two directions in rutile a field lowers more, in r²SCAN+rVV10, PBEsol and the LDA: 1 value is off by 39%, 54% and 17%, or with signs 39%, 54% and 17% (mark 30%); the sign is right in 1, 1 and 1 of 1 (mark 100%). That misses.", "Undoped oxides' soft modes at room temperature, in r²SCAN+rVV10, PBEsol and the LDA: 11 values are off by a mean 17%, 27% and 15%, or with signs −14%, −27% and −9% (mark 15%). That misses.", "Undoped oxides' lattice constants at room temperature, in r²SCAN+rVV10, PBEsol and the LDA: 12 values are off by a mean 0.2%, 0.3% and 1.2%, or with signs −0.2%, −0.3% and −1.2% (mark 0.5%). That passes.", "Undoped oxides' optical permittivity, which for the first method is PBEsol's on its structure, in r²SCAN+rVV10, PBEsol and the LDA: 7 values are off by a mean 15%, 16% and 15%, or with signs 15%, 16% and 15% (mark 10%). That misses.", "Undoped oxides' gaps, mostly optical ones, in HSE06, the dielectric-dependent hybrid, r²SCAN+rVV10, PBEsol and the LDA: 18 values are off by a mean 8%, 6%, 29%, 42% and 40%, or with signs −2.6%, 3.0%, −29%, −42% and −40% (mark 10%); 11 changes are off by 38%, 20%, 38%, 48% and 43% of their mean size (mark 50%); the sign is right in 10, 11, 10, 9 and 10 of 11 (mark 80%). That passes.", "Undoped SrTiO₃ is slightly ferroelectric here in r²SCAN+rVV10 and PBEsol, but not in the LDA, so a change that undoes this can raise its permittivity. The real crystal isn't polar even when cold, because of its ions' quantum motion, which is left out here.", "A ferroelectric cell's permittivity is that of one frozen domain. So a dopant or strain that makes it more polar can lower it here, and yet raise it at room temperature, by bringing the Curie point nearer. No such permittivity has a check against measurements.", "A finer k-mesh moved a soft mode's force constant by up to 0.1 eV/Å² in rutile, anatase and SrTiO₃, which is about 3% of a permittivity of 100, and 30% of one of 1,000. Equivalent axes can differ by as much. Four cases were repeated whole on finer meshes, which moved their gaps by under 1%.", "In the first 63 repeats in Quantum ESPRESSO, with other potentials, PBEsol's 1/ε differed by a median 3%. Soft crystals differed more: KTaO₃'s permittivity was about 330 here and 2,500 there, and BaO's 109 and 75.", "A doped cell is one arrangement, and not an average over them. So the arrangement, and the cell's shape, can decide the sign of a change, and of a trend with the share.", "The learned potential slightly favours polar forms. Of the first 135 cells that were searched again from another seed, two ended lower, by 1 and 4 meV per formula unit. "], "doubts": ["Some of these results are doubtful; see the notes after them."], "static_permittivity_along_a_b_c": {"r²SCAN+rVV10": [47.4, 47.4, 156], "PBEsol": [49.3, 49.3, 194], "LDA": [54.5, 54.5, 134]}, "mean_static_permittivity": {"r²SCAN+rVV10": 83.7, "PBEsol": 97.7, "LDA": 81.1}, "principal_static_permittivities": {"r²SCAN+rVV10": [35.2, 59.6, 156], "PBEsol": [36.2, 62.4, 194], "LDA": [42.2, 66.9, 134]}, "optical_permittivity_along_a_b_c": {"PBEsol on the r²SCAN+rVV10 structure": [5.67, 5.67, 6.04], "PBEsol": [5.67, 5.67, 6.03], "LDA": [5.81, 5.81, 6.12]}, "along c (the most polarisable axis in PBEsol)": {"static_permittivity's_numerical_range": {"r²SCAN+rVV10": [147, 167], "PBEsol": [179, 213], "LDA": [127, 142]}, "permittivity_between_fields_of_±1_MV_per_cm": {"r²SCAN+rVV10": 118, "PBEsol": 132, "LDA": 112}, "polarisation_gained_in_each_field_uC_per_cm2": {"r²SCAN+rVV10": [10.33, 10.33], "PBEsol": [11.56, 11.56], "LDA": [9.8, 9.8]}, "energy_stored_in_each_field_J_per_cm3": {"r²SCAN+rVV10": [4.53, 4.53], "PBEsol": [4.88, 4.88], "LDA": [4.47, 4.47]}}, "soft_mode_along_a_b_c_per_cm": {"r²SCAN+rVV10": [160, 160, 91], "PBEsol": [106, 106, 82], "LDA": [211, 211, 91]}, "its_share_of_the_ions'_permittivity": {"r²SCAN+rVV10": [0.12, 0.12, 0.33], "PBEsol": [0.11, 0.11, 0.44], "LDA": [0.16, 0.16, 0.2]}, "the_cell's_lowest_and_highest_optical_vibration_per_cm": {"PBEsol": [62, 821]}, "gap_eV": {"r²SCAN+rVV10": 2.6, "PBEsol": 2.21, "LDA": 2.16, "HSE06": 3.73, "dielectric-dependent hybrid": 3.77}, "dielectric-dependent_hybrid's_share_of_exact_exchange": 0.173, "space_group": {"r²SCAN+rVV10": "Amm2, with a polar distortion", "PBEsol": "Amm2, with a polar distortion", "LDA": "Amm2, with a polar distortion"}, "a_b_c_A": {"r²SCAN+rVV10": [3.923, 3.923, 3.845], "PBEsol": [3.918, 3.918, 3.839], "LDA": [3.875, 3.875, 3.808]}, "angles_deg": {"r²SCAN+rVV10": [90.0, 90.0, 90.8], "PBEsol": [90.0, 90.0, 90.8], "LDA": [90.0, 90.0, 90.7]}, "volume_per_formula_unit_A3": {"r²SCAN+rVV10": 59.17, "PBEsol": 58.93, "LDA": 57.19}, "mean_polar_shift_of_Ti_along_a_b_c_A": {"r²SCAN+rVV10": [-0.114, 0.114, 0.0], "PBEsol": [-0.115, 0.115, 0.0], "LDA": [-0.098, 0.098, 0.0]}, "polarisation_of_the_ions'_shifts_by_formal_charges_uC_per_cm2": {"r²SCAN+rVV10": 29.3, "PBEsol": 29.8, "LDA": 26.9}, "mean_angle_at_the_anions_that_join_octahedra_deg": {"r²SCAN+rVV10": 165.8, "PBEsol": 165.3, "LDA": 165.5}, "what_explains_them_in_r²SCAN+rVV10": {"by_element": {"Sr": {"mean_bond_A": 2.701, "shortest_bond_A": 2.466, "coordination": 10.6, "largest_shift_A": 0.19, "mean_PBEsol_born_charge_along_a_b_c_e": [2.58, 2.58, 2.45]}, "Mg": {"mean_bond_A": 2.096, "shortest_bond_A": 2.09, "coordination": 5.0, "largest_shift_A": 0.99, "mean_PBEsol_born_charge_along_a_b_c_e": [2.21, 2.21, 2.33]}, "Ti": {"mean_bond_A": 1.937, "shortest_bond_A": 1.833, "coordination": 5.5, "largest_shift_A": 0.21, "mean_PBEsol_born_charge_along_a_b_c_e": [6.21, 6.21, 6.96]}, "O": {"largest_shift_A": 0.36, "mean_PBEsol_born_charge_along_a_b_c_e": [-2.92, -2.92, -3.13]}}, "framework's_bonds": {"ideal": 48, "lost": 0, "new": 0}, "valence_edge": {"over_the_mean_potential_at_the_oxygen_cores_eV": 122.24, "elements'_shares": {"O": 0.98}}, "conduction_edge": {"over_the_mean_potential_at_the_oxygen_cores_eV": 124.84, "elements'_shares": {"Ti": 0.92, "O": 0.06}}}, "changes": {"from": "perovskite SrTiO₃, stress-free", "1000 over the mean static permittivity": {"r²SCAN+rVV10": 10.4, "PBEsol": 7.1, "LDA": 10.8, "methods_agree_on_the_sign": "yes"}, "the permittivity between fields of ±1 MV/cm along the most polarisable axis": {"r²SCAN+rVV10": -121.0, "PBEsol": -135.0, "LDA": -83.0, "methods_agree_on_the_sign": "yes"}, "the gap, in eV": {"r²SCAN+rVV10": 0.22, "PBEsol": 0.09, "LDA": 0.18, "HSE06": 0.24, "dielectric-dependent hybrid": 0.35, "methods_agree_on_the_sign": "yes"}}, "r²SCAN+rVV10_structure": {"cell_A": [[7.846, -0.052, 0.0], [-0.052, 7.846, 0.0], [0.0, 0.0, 7.69]], "fractional_positions": {"Sr": "0.0058 0.9942 0.0000; 0.0051 0.5061 0.0000; 0.0002 0.5092 0.5000; 0.4939 0.9949 0.0000; 0.4908 0.9998 0.5000; 0.4898 0.5102 0.0000; 0.4930 0.5070 0.5000", "Mg": "0.9185 0.0815 0.5000", "Ti": "0.2400 0.2511 0.2550; 0.2400 0.2511 0.7450; 0.2423 0.7577 0.2526; 0.2423 0.7577 0.7474; 0.7385 0.2615 0.2424; 0.7385 0.2615 0.7576; 0.7489 0.7600 0.2550; 0.7489 0.7600 0.7450", "O": "0.2186 0.2505 0.0000; 0.0043 0.2361 0.2958; 0.2600 0.9946 0.2399; 0.2921 0.2431 0.5000; 0.0043 0.2361 0.7042; 0.2600 0.9946 0.7601; 0.2619 0.7381 0.0000; 0.0054 0.7400 0.2399; 0.2527 0.4916 0.2548; 0.2562 0.7438 0.5000; 0.0054 0.7400 0.7601; 0.2527 0.4916 0.7452; 0.7850 0.2150 0.0000; 0.5063 0.2438 0.2195; 0.7639 0.9957 0.2958; 0.7288 0.2712 0.5000; 0.5063 0.2438 0.7805; 0.7639 0.9957 0.7042; 0.7495 0.7814 0.0000; 0.5084 0.7473 0.2548; 0.7562 0.4937 0.2195; 0.7569 0.7079 0.5000; 0.5084 0.7473 0.7452; 0.7562 0.4937 0.7805"}}, "notes_on_the_results": {"doubts": ["In r²SCAN+rVV10, PBEsol and the LDA the cell is polar, so its permittivity may be a frozen ferroelectric's, and far from that at room temperature."]}, "run_times": ["a search with the learned potential PET-MAD (40 atoms): 168 s on 16 vCPUs (Intel Xeon).", "PBEsol relaxation in VASP, 3 runs (40 atoms): 315 to 472 s each on 32 vCPUs (AMD EPYC).", "PBEsol forces on displaced atoms in VASP, 4 runs (40 atoms): 1,685 to 1,961 s each on 32 vCPUs (AMD EPYC).", "r²SCAN+rVV10 relaxation in VASP (40 atoms): 1,253 s on 32 vCPUs (AMD EPYC).", "PBEsol permittivity and Born charges by perturbation theory in VASP, 2 runs (40 atoms): 1,605 to 2,174 s each on 32 vCPUs (AMD EPYC, Intel Xeon).", "r²SCAN+rVV10 forces on displaced atoms in VASP, 4 runs (40 atoms): 974 to 1,394 s each on 32 vCPUs (AMD EPYC, Intel Xeon).", "r²SCAN+rVV10 relaxation under constant forces in VASP, 2 runs (40 atoms): 676 to 1,401 s each on 32 vCPUs (AMD EPYC, Intel Xeon).", "r²SCAN+rVV10 levels on a fine mesh in VASP (40 atoms): 784 s on 32 vCPUs (AMD EPYC).", "PBEsol relaxation under constant forces in VASP (40 atoms): 318 s on 32 vCPUs (Intel Xeon).", "PBEsol levels on a fine mesh in VASP, 2 runs (40 atoms): 465 to 588 s each on 32 vCPUs (AMD EPYC, Intel Xeon).", "LDA relaxation in VASP (40 atoms): 584 s on 32 vCPUs (AMD EPYC).", "LDA forces on displaced atoms in VASP, 3 runs (40 atoms): 265 to 1,239 s each on 32 vCPUs (AMD EPYC).", "LDA permittivity and Born charges by perturbation theory in VASP (40 atoms): 1,483 s on 32 vCPUs (Intel Xeon).", "LDA relaxation under constant forces in VASP (40 atoms): 422 s on 32 vCPUs (AMD EPYC).", "LDA levels on a fine mesh in VASP (40 atoms): 642 s on 32 vCPUs (AMD EPYC).", "HSE06 single point in VASP (40 atoms): 1,268 s on 32 vCPUs (AMD EPYC).", "dielectric-dependent hybrid single point in VASP (40 atoms): 866 s on 32 vCPUs (AMD EPYC)."]}